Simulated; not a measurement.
{"film": "amorphous In–Ta oxide (In:Ta = 5:1)", "defect": "an oxygen vacancy", "series": "Oxygen vacancies in amorphous In–Ta oxide (In:Ta = 5:1), from site to site", "method": "Plane-wave PAW DFT in our DFT code, at the one k-point (¼, ¼, ¼) and at the film's own fixed lattice. r²SCAN found the structures, with the middle of a smooth cutoff at 330 eV in the searches and then at 540 eV. HSE06, DD-PBE0 and HISS are single points at those structures, at 510 eV. DD-PBE0 has 1/ε∞ = 0.243 of exact exchange, by the film's calculated ε∞, and HISS is a double range-separated hybrid. An even number of electrons was relaxed without spin, and then tested for a lower magnetic state in r²SCAN, but in the hybrids' single points only at saddles with a narrow gap, and where Ta has about a fifth or more of r²SCAN's highest filled level. \"HSE06, relaxed\" is no single point, but has each structure converged again in HSE06. At each charge DFT relaxed starting structures about the site, and for a full shell that stayed there a learned potential proposed more. The lowest form at the site was taken, which needn't be the lowest in the cell. Where hops were searched, it then settled, step by step, into any lower minimum that it reaches with its electrons kept, either over less than 0.2 eV or, if that minimum is no hop away, by a way no higher than its lowest hop. Values are for the settled form unless they say otherwise. No search was made for single electrons on one or two Ta ions, which r²SCAN may not hold. A vacancy lies at that O site of the perfect film which is left over when all O are matched to those by the least movement, so it can move while trapped electrons stay on some of the same metals. An ionised one often settles at another site, and its main level then includes that move. Annealing, which wasn't done, would let an ionised one find lower sites and the glass close up further about it, and so raise its levels. Where no other start held two electrons, some moved metals or an O by 1 to 3 Å to make room for them, and how fast such a form arises is unknown. A formation energy has the Fermi level at the conduction edge, counts O from ½O₂ and H from ½H₂ at rest, and has Kumagai and Oba's correction for a charge's images. A level (q/q′) is the Fermi level at which those charges tie. Levels are counted from the same method's conduction edge in the perfect cell, with its atoms at rest, so a negative one is in the gap and a positive one in the band. That edge is at Γ, from a 2×2×2 mesh. Electrons that spread over more than a quarter of the atoms are the band's, and give no value. Atoms' shares and charges, lengths and harmonic wavenumbers are r²SCAN's. A free energy adds the ideal gas and three modes for each atom that comes or goes, and no other change in the film's vibrations or edges. To see whether the glass itself had relaxed, each full shell's form was undone, with any missing O put back in the best of up to 25 holes. A form one hop away wasn't, and may include such a gain. It's the end of one of the lowest few hops, and others may end lower. A metal counts as bonded to O and to H within 2.65 and 2.45 Å for In and 2.6 and 2.3 Å for Ta. A bond to O is broken or made if it passes that by 0.15 Å on both sides. Coordinates are in Å from the O, the vacant site, the H or the middle of two H.", "film's_making": "The film is modelled by 6 cubic and periodic cells of 160 atoms, with no surface and no hydrogen of their own. They're fully oxidised (In at +3, Ta at +5), so no cation dopes them, and they have no carriers. A learned potential cooled each from a melt, at 30 K/ps from 1,900 to 700 K, at no pressure. Its cations began mixed at random, and cells so small can't show whether they would separate. r²SCAN relaxed the cells to zero pressure, though a cube keeps a shear stress, mostly of 1 to 2 GPa, and aged them: it put a vacancy (neutral, and +2) or a proton at each O, or a hydride beside each metal atom, relaxed, undid that and relaxed again, and kept forms that were over 0.04 eV lower with no O–O or metal–metal bond. A wider search can still find lower ones. A sputtered or ALD film isn't made so, and its structure may differ.", "known_errors": "A random sample of defects was repeated, across some tens of amorphous oxides of In or Sn with various other cations. At the same structures, 34 r²SCAN levels differed in VASP by 0.03 eV, and 70 formation energies by 0.05 (root mean squares; 2 and 4% of the gap). From each method's conduction edge, 136 levels lay on average 0.53 eV higher in r²SCAN than in the RPA with G₀W₀'s edge, and 0.38 higher in HSE06 (20 and 14% of G₀W₀'s gap). DD-PBE0's and HISS's differed from the RPA's by 2 and 4% of it (root mean squares), though their gaps are 19 and 23% wider. None of those was a one-electron level, or that of a hydroxyl's own search. The following tests are of the same methods in amorphous In–Ga–Zn oxides, and not in this film. At 34 sites r²SCAN's search was repeated with twice the effort and another seed. Of their 60 forms, 49 kept their energy within 0.05 eV. Seven came out lower, by up to 0.4 eV (about 30% of r²SCAN's gap), and four higher, by up to 0.75. Forms in five compositions were relaxed again in cells eight times as large, in r²SCAN at the lower cutoff and with no new search. Some bare vacancies then gave their electrons to the band, and fell by 0.4 to 1.5 eV (30% of r²SCAN's gap or more), so the small cell can hold forms that a film wouldn't. They were all three neutral ones whose filled level lay within 0.3 eV of the conduction edge, three of 13 from there to 0.7, and seven of nine at +1 within 0.6, but none of 13 deeper forms. With electrons kept at the defect, 39 levels moved by 0.05 eV (root mean square; 4% of that gap), and 81 formation energies by 0.06, but 20 others, in which more than five atoms move over 0.5 Å, by 0.18 (15%). Where the ionised vacancy barely stays at its site, how far it settles depends on the search. ", "lab_check": "Nothing that this method gives for defects in this film has been checked against measurements. Against six measured amorphous oxides with Sn or Mg, HSE06's gaps were on average 31% too narrow, and HISS's and DD-PBE0's 12 and 15% off (root mean squares). What follows is of the same method in oxides of In, Ga and Zn alone. We found no measured thermodynamic level or formation energy of this defect in an amorphous film, so those and their trends with composition are unchecked. In crystalline ZnO, each method makes the vacancy deep, with no stable +1 charge, as is observed. Its filled level's depth there was 32% (1.0 eV) less than its absorption peak's energy in HSE06, which misses our bar of 0.8 eV, and 9 to 11% less in DD-PBE0 and HISS. With no bar set, 53 neutral vacancies' filled levels in amorphous InGaZnO₄ were compared with the mean optical depths of states in two sorts of transistor, which were put down to vacancies only by comparison with DFT. On average HSE06's were 17 and 31% too shallow, DD-PBE0's 36 and 13% too deep, and HISS's within 15%. HSE06's gap of amorphous InGaZnO₄ is 21% under measured ones, and DD-PBE0's and HISS's are 8 to 9% over.", "cell": {"atoms": "In50 Ta10 O100", "side_Å": 12.72, "film's_density_g/cm³": 7.25}, "site": "cell 6, site 86 (In2Ta), an O that was chosen at random, apart from its cell's others, but its defect then led to a lower form of the cell, in which it needn't be a typical one", "that_O_in_the_perfect_film": {"its_metals_(and_how_many_O_each_has)": "Ta at 1.92 Å (6 O), In at 2.19 Å (5 O), In at 2.21 Å (5 O)", "Bader_charge_e": -1.26, "electron's_potential_energy_over_the_mean_at_O_eV": -0.18, "atoms_within_3.5_Å_xyz": "O 0.00 0.00 0.00; Ta 1.69 -0.50 0.75; In -1.54 -1.33 -0.81; In -1.26 1.76 0.45; O 1.81 -1.79 -0.90; O 1.61 0.52 2.32; O -2.83 0.48 -0.31; O -1.07 1.61 -2.21; O 1.23 -2.17 1.56; O -1.52 0.99 2.36; O -0.32 -1.39 -2.65; O 2.92 1.01 -0.10; O 0.33 3.11 -0.08; O -1.39 -2.88 0.53; In 0.50 0.51 -3.29"}, "cell's_gap_eV": {"r²SCAN": 1.7, "HSE06": 2.68, "DD-PBE0": 3.32, "HISS": 3.6, "HSE06, relaxed": 2.72}, "calculated_static_permittivity_in_the_correction": 18.8, "charges": [{"charge": "+2", "starting_structures": "23, of which 5 went to another place or bonding", "has_settled_at_another_O_site": {"its_metals_(and_how_many_O_each_has)": "In at 2.20 Å (6 O), In at 2.22 Å (6 O), In at 2.24 Å (7 O), Ta at 2.31 Å (7 O)", "Bader_charge_e": -1.29, "electron's_potential_energy_over_the_mean_at_O_eV": 0.24}, "from_the_chosen_site_Å": 7.76, "film's_change": {"furthest_move": "O by 2.88 Å", "move_over_0.5_Å": "6 O and 2 In", "bonds_broken": "9 In–O and 1 Ta–O", "bonds_made": "11 In–O and 2 Ta–O"}, "atoms_within_3.5_Å_xyz": "O -0.13 -1.57 -0.57; O 1.61 0.80 -1.05; O 1.34 -0.05 1.73; Ta 2.33 -0.54 0.03; In -1.92 -0.76 -1.27; In -0.79 -0.16 2.35; In 0.07 2.23 -1.14; O -2.37 -0.61 0.89; O -1.10 0.91 -2.27; O -0.69 2.68 0.78; O 1.79 -2.43 0.59; Ta -0.14 -3.15 0.59; O -0.42 -2.31 2.24; O 2.37 -1.42 -1.91", "formation_energy_eV": {"r²SCAN": 1.92, "HSE06": 1.96, "DD-PBE0": 2.56, "HISS": 2.94, "HSE06, relaxed": 2.0}, "of_which_the_images'_correction_in_r²SCAN_eV": 0.17, "a_lower_form_one_hop_away": {"hop": "the vacancy moves", "barrier_in_r²SCAN_eV": 0.5, "formation_energy_eV": {"r²SCAN": 1.46, "HSE06": 1.44, "DD-PBE0": 2.04, "HISS": 2.25}}, "formation_energy_at_the_chosen_site,_before_it_settles_eV": {"r²SCAN": 2.83, "HSE06": 2.7, "DD-PBE0": 3.31, "HISS": 3.54, "HSE06, relaxed": 2.73}}, {"charge": "+1", "starting_structures": "3, of which 3 gave electrons to the conduction band", "no_form": "r²SCAN found none here, and the hybrids weren't tried."}, {"charge": "0", "starting_structures": "25, of which 11 gave electrons to the conduction band", "trapped_electrons": {"of_the_highest_filled_level": "In with 3 O has 28% (and gains 0.87 e), Ta with 5 O has 17% (and gains 0.36 e)", "closest_of_those_metals": "In–Ta at 2.85 Å, against 4.33 in the perfect film"}, "film's_change": {"furthest_move": "In by 1.60 Å", "move_over_0.5_Å": "2 In and 2 O", "bonds_broken": "5 In–O and 1 Ta–O", "bonds_made": "5 In–O and 1 Ta–O"}, "atoms_within_3.5_Å_xyz": "In 0.48 0.34 -1.69; Ta 1.81 -0.57 0.67; O 1.42 0.93 1.69; In -1.48 1.91 0.34; O 0.93 -1.86 1.62; O -1.18 1.74 -1.93; O -1.52 1.02 2.21; O 1.95 -2.08 -0.75; O -2.93 0.41 -0.40; O -0.14 -1.40 -2.74; O 0.26 3.15 -0.10; In -2.68 -1.85 -0.65; O -1.44 -2.97 0.54; O 3.17 1.16 -0.49", "trapped_electrons'_Kohn–Sham_level_eV": {"r²SCAN": -1.05, "HSE06": -1.63, "DD-PBE0": -2.26, "HISS": -2.23, "HSE06, relaxed": -1.63}, "formation_energy_eV": {"r²SCAN": 4.55, "HSE06": 4.21, "DD-PBE0": 4.22, "HISS": 4.55, "HSE06, relaxed": 4.2}}], "level_(+2/0)_from_the_conduction_edge_eV": {"r²SCAN": 1.32, "HSE06": 1.12, "DD-PBE0": 0.83, "HISS": 0.8, "HSE06, relaxed": 1.1}, "that_level_with_the_lower_forms_one_hop_away_eV": {"r²SCAN": 1.55, "HSE06": 1.38, "DD-PBE0": 1.09, "HISS": 1.15}, "stable_charge_at_the_conduction_edge,_before_any_hop": {"r²SCAN": "+2", "HSE06": "+2", "DD-PBE0": "+2", "HISS": "+2", "HSE06, relaxed": "+2"}, "those_methods_agree_on_it": true, "levels_with_every_charge_at_the_chosen_site_eV": {"(+2/0)": {"r²SCAN": 0.86, "HSE06": 0.76, "DD-PBE0": 0.46, "HISS": 0.5, "HSE06, relaxed": 0.74}}, "notes": ["Adding this defect and undoing it lowered the cell by 0.80 eV in r²SCAN, so the search began again from the lower cell, in which the chosen O may have moved, and all values are counted from that.", "At charge +2, the film doesn't go back once the defect is undone, but in r²SCAN stays 0.05 eV over where it began."], "note_on_the_runs": "A run of rough relaxations has up to four, with the time of all and the steps of the longest.", "run_times": ["rough r²SCAN relaxations of a search, in our DFT code, 100 runs (159 to 160 atoms): 68 to 2,742 s each on 4 vCPUs (AMD EPYC, AMD EPYC 9755, Intel Xeon).", "relaxations with a learned potential, and not DFT, 6 runs (159 atoms): 3 to 10 s each on one shared H100.", "r²SCAN relaxation and single point, in our DFT code, 7 runs (159 to 160 atoms): 218 to 630 s each on 8 vCPUs (AMD EPYC, AMD EPYC 9755, Intel Xeon).", "single points in HSE06, DD-PBE0, HISS, with the search for lower states, in our DFT code, 4 runs (159 to 160 atoms): 43 to 51 s each on one H100.", "HSE06 relaxation and single point, in our DFT code, 4 runs (159 to 160 atoms): 23 to 26 s each on one H100.", "the molecule O₂ in each method, in our DFT code (2 atoms): 53 s on one H200.", "r²SCAN force constants by finite differences, in our DFT code (160 atoms): 302 s on 8 vCPUs (AMD EPYC 9755).", "single points in r²SCAN, HSE06, DD-PBE0, HISS, with the search for lower states, in our DFT code (160 atoms): 136 s on one H100.", "single points in HSE06, with the search for lower states, in our DFT code (160 atoms): 41 s on one H100."]}